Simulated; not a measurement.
{"formula": "VCoRhGa", "space_group": "F-43m", "property": "orbital make-up of the electronic states", "method": {"name": "r²SCAN, with Löwdin's projections of the states", "program": "our DFT code", "known_error": "In our tests on 61 crystals, our DFT code and VASP agreed within 0.05 eV on a centre and 1 point on a share nine times in ten, but another choice of orbitals often changes a share by 10 to 60% of itself, and typically moves a centre by 0.1 eV, or by 0.3 for an early metal's d and 0.7 for a metal's p."}, "notes": ["Our DFT code projects the states on free atoms' orbitals, made orthogonal by Löwdin's method, and our own script averages over energy, so counts and shares are approximate.", "A shell's centre is the mean energy of the middle 80% of its filled states, over all its element's atoms, and its marks are the means around their 10% and 90% points. Its count includes its share of the bonds, so a formally empty shell has one too.", "Energies are from the Fermi level, and states are counted down to −12 eV, or −17 for V 3d, Ga 4s and Ga 4p. A shell may have gaps between its marks, so its centre is a mean and needn't be a level. Weight in a distant band can pull a mark far out, and the centre too.", "Densities of states are of both spins, and are converged to about 5%, except beside narrow peaks and in dips. Those at the Fermi level are averaged over about 0.1 eV, so beside a steep edge they take in its tail.", "The rest of the states lies in shells that aren't named, such as most elements' outer s, or in no orbital, as between the atoms. Most metals' empty p shells aren't projected on, so their neighbours' counts and shares take in part of that weight.", "The remaining notes are on the crystal's structure and ground state.", "r²SCAN puts the magnetic metals Cr, Fe and Co too low in energy beside many of their compounds, so one that has been made can seem unstable, most of all where that element is among its competing phases.", "r²SCAN can give a metal moments that are too large, or that the real one lacks, and can choose the wrong order."], "values": {"filled_shells": {"V 3d": {"electrons_per_atom": 3.8, "centre_eV": -2.32, "lower_mark_eV": -4.9, "upper_mark_eV": -0.3}, "Co 3d": {"electrons_per_atom": 7.8, "centre_eV": -2.3, "lower_mark_eV": -4.2, "upper_mark_eV": -0.8}, "Rh 4d": {"electrons_per_atom": 8.3, "centre_eV": -3.49, "lower_mark_eV": -5.3, "upper_mark_eV": -1.5}, "Ga 4s": {"electrons_per_atom": 1.2, "centre_eV": -7.83, "lower_mark_eV": -9.3, "upper_mark_eV": -3.1}, "Ga 4p": {"electrons_per_atom": 2.6, "centre_eV": -3.85, "lower_mark_eV": -6.2, "upper_mark_eV": -1.0}}, "states_at_the_fermi_level_per_eV_per_atom": 0.13, "mean_states_per_eV_per_atom_in_ranges_from_the_fermi_level": {"−1.5 to 0 eV": 0.83, "−0.3 to 0 eV": 0.61, "0 to 0.3 eV": 0.15, "0 to 1.5 eV": 1.04}, "shares_at_the_fermi_level_percent": {"V 3d": 66, "Co 3d": 21, "Rh 4d": 6, "Ga 4p": 5, "the rest": 2}, "states_at_the_fermi_level_per_eV_per_atom_of_its_element": {"V 3d": 0.35, "Co 3d": 0.11, "Rh 4d": 0.031, "Ga 4s": 0.001, "Ga 4p": 0.026}}, "structure": {"cell": {"a": 5.903}, "sites": [["V", "4a", 0, 0, 0], ["Co", "4c", 0.25, 0.25, 0.25], ["Rh", "4d", 0.75, 0.75, 0.75], ["Ga", "4b", 0.5, 0.5, 0.5]], "relaxed_in": "r²SCAN", "starting_structure": "a calculated one from the Open Quantum Materials Database"}, "ground_state": {"method": "r²SCAN", "program": "our DFT code", "energy_above_hull_meV_per_atom": 12, "magnetic_order": "ferromagnetic"}, "notes_on_the_results": {"notes": ["Within 1.5 eV of the Fermi level the density of states, per eV and atom and averaged over about 0.1 eV, is highest (1.73) at +1.25 eV. Within 1.5 eV of the Fermi level it is lowest (0.098) at +0.10 eV."]}, "run_times": {"this_property": ["Our DFT code, r²SCAN single point with density of states (4 atoms, 10×10×10 k-mesh, 19×19×19 k-mesh for the density of states, spin-polarised): 59 s on 4 vCPUs (Intel Xeon)."]}}